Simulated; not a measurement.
{"film": "amorphous InGaZnO₄ of low density (5.24 g/cm³)", "defect": "one added O", "method": "Plane-wave PAW DFT in our DFT code, at the one k-point (¼, ¼, ¼) and at the film's own fixed lattice. r²SCAN found the structures, with the middle of a smooth cutoff at 330 eV in the searches and then at 540 eV. HSE06, DD-PBE0 and HISS are single points at those structures, at 510 eV. DD-PBE0 has 1/ε∞ = 0.307 of exact exchange, by the film's calculated ε∞, and HISS is a double range-separated hybrid. An even number of electrons was relaxed without spin, and then tested for a lower magnetic state in r²SCAN, but in the hybrids only at a peroxide's saddles with a narrow gap. \"HSE06, relaxed\" is no single point, but has each structure converged again in HSE06. At each charge DFT relaxed starting structures about the site. Where a first round of those gave a form of the wanted sort, with an even number of electrons, a learned potential proposed more. The lowest form of that sort was taken, which needn't be the lowest in the cell. Where hops were searched, it then settled, step by step, into any lower minimum that it reaches with its charge kept, either over less than 0.2 eV or, if that minimum is no hop away, by a way no higher than its lowest hop. The film wasn't annealed about it. At −2 the added O is an oxide ion like the rest, and is taken to be the one that is left over when all O are matched to the perfect film's sites by the least movement. At 0 two O are bonded, as a peroxide. The first starts lay within about 3.5 Å of the chosen O, and were followed wherever they relaxed to. The charge −1, which has one hole within 4.2 Å of the added O, was searched from their forms. A single hole counts as trapped if two atoms have at least 0.45 of its spin in r²SCAN, by Hirshfeld's moments. r²SCAN tends to spread a hole, and to distort the film too little about it. It may find none where a hybrid would, and the hybrids' single points may bind one too weakly. That, or a missed form, would make the correlation energy U too low. So a hole was also relaxed in HSE06 directly, with the metals pushed back from one O near the defect, and the spin set there. It began from r²SCAN's lowest minimum, or from the form with no hole, and r²SCAN's starts may include its result. In \"HSE06, relaxed\", levels and comparisons between sites take the lower of the two forms, unless that hole went over 4.2 Å away. Where it's over 0.1 eV the lower, those comparisons leave out the other methods' values that involve this charge, as a film's means always do. They leave out those values in every method where HSE06's hole didn't stay at the defect, and r²SCAN's lies over 0.2 eV above one that spread or went elsewhere. A formation energy has the Fermi level at the same method's conduction edge, counts O from ½O₂ at rest, and has Kumagai and Oba's correction for a charge's images. A level (q/q′) is the Fermi level at which those charges' lowest forms tie. Unless they say otherwise, levels are counted from the same method's conduction edge in the perfect cell, with its atoms at rest, so a positive one is in the band. The valence edge is that cell's highest filled level, and a level under it means that the holes would rather be in the band. Two charges' forms may lie at different places, and what is calculated from both then includes the energy of that move. A site that has no such form, as one that traps nothing, has no value. Two sites that lead to one form count once. Each quantity is over the sites that have it in all the methods shown, if there are at least four, and a method that lacks over a fifth of its sites isn't shown. Any groups are by the metals about the defect's anion, or for a level or a filling about the O that was taken out.", "film's_making": "The film is modelled by 8 cubic, periodic and stoichiometric cells of 168 atoms, with no surface and no hydrogen of their own. A learned potential cooled each from a melt, at 10 K/ps from 1,900 to 700 K, in a swollen box that it then released, which left it less dense, with wider voids. r²SCAN relaxed the cells to zero pressure, though a cube keeps a shear stress of about 1 GPa, and aged them: it put a vacancy (neutral, and +2) or a proton at each O, or a hydride beside each metal atom, relaxed, undid that and relaxed again, and kept any form that was over 0.04 eV lower with no O–O or metal–metal bond. A wider search can still find lower ones. A sputtered or ALD film isn't made so, and its structure may differ.", "known_errors": {"levels": "At 30 sites of ten such defects in three compositions, r²SCAN's search was repeated with up to twice the starts and other random shakes. Of their 55 forms, 51 kept their energy within 0.05 eV. The other four differed by 0.3 to 0.5 eV (20 to 35% of r²SCAN's mean gap), two each way, so a search can miss a lower form. In cells four times as large, relaxed again in r²SCAN at the lower cutoff and with no new search, 55 formation energies moved by 0.13 eV, and 39 levels by 0.12 (root mean squares; both about 9% of that gap). Those of charged added O, of two holes and of two trapped electrons moved by up to 0.5. At the same structures, 16 r²SCAN levels differed in VASP by 0.04 eV, and 47 formation energies by 0.08 (root mean squares; 3 and 6% of that gap). From each method's conduction edge, 27 two-electron levels of added O, and of N, F or Cl in an O's place, lay on average 0.60 eV higher in r²SCAN than in the RPA with G₀W₀'s edge, and 0.42 higher in HSE06 (20 and 14% of G₀W₀'s gap). DD-PBE0's and HISS's differed from the RPA's by 2 and 4% of it (root mean squares)."}, "lab_check": {"levels": "No energy or level of this defect in an amorphous film was compared with a measurement, so those and their trends with composition are unchecked. We found no sound measured energy of a peroxide of In, Ga or Zn. In crystals, the enthalpies of making Li₂O₂, SrO₂ and BaO₂ from their metals' oxides and O₂ were compared with measured ones, at 298 K and with r²SCAN's harmonic modes. HSE06's were too high by 0.29 eV for each added O (a root mean square; 49% of their size), which misses our bar of 0.2 eV, DD-PBE0's by 49%, HISS's by 41% and r²SCAN's by 27%. HSE06's changes between metals were off by 17% of the measured changes, within our bar of 50%. HSE06's gap of amorphous InGaZnO₄ is 21% under measured ones, and DD-PBE0's and HISS's are 8 to 9% over."}, "density_g/cm³": 5.24, "sites": "16 in 8 cells, each an O that was chosen at random, apart from its cell's others", "of_which_had_their_hops_searched,_and_so_could_settle_lower": 16, "mean_gap_eV": {"r²SCAN": 1.39, "HSE06": 2.52, "DD-PBE0": 3.78, "HISS": 3.4, "HSE06, relaxed": 2.58}, "sites_with_a_form_from_r²SCAN's_search,_by_charge": {"0": 16, "−1": 16, "−2": 16}, "sites_with_both_even_charges,_by_the_stablest_at_the_conduction_edge": {"r²SCAN": {"−2": 16}, "HSE06": {"−2": 16}, "DD-PBE0": {"−2": 16}, "HISS": {"−2": 16}, "HSE06, relaxed": {"−2": 13}}, "the level (0/−2) from the conduction edge, in eV": {"sites": 13, "mean": {"r²SCAN": -0.95, "HSE06": -1.12, "DD-PBE0": -1.63, "HISS": -1.48, "HSE06, relaxed": -1.16}, "standard_deviation": {"r²SCAN": 0.18, "HSE06": 0.18, "DD-PBE0": 0.19, "HISS": 0.21, "HSE06, relaxed": 0.18}, "least": {"r²SCAN": -1.24, "HSE06": -1.43, "DD-PBE0": -1.94, "HISS": -1.85, "HSE06, relaxed": -1.47}, "most": {"r²SCAN": -0.63, "HSE06": -0.76, "DD-PBE0": -1.26, "HISS": -1.08, "HSE06, relaxed": -0.8}}, "the level (0/−1) from the conduction edge, in eV": {"sites": 16, "mean": {"HSE06, relaxed": -0.79}, "standard_deviation": {"HSE06, relaxed": 0.29}, "least": {"HSE06, relaxed": -1.34}, "most": {"HSE06, relaxed": -0.32}}, "the level (0/−2) over the valence edge, in eV": {"sites": 13, "mean": {"r²SCAN": 0.44, "HSE06": 1.41, "DD-PBE0": 2.15, "HISS": 1.93, "HSE06, relaxed": 1.44}, "standard_deviation": {"r²SCAN": 0.17, "HSE06": 0.19, "DD-PBE0": 0.19, "HISS": 0.22, "HSE06, relaxed": 0.19}, "least": {"r²SCAN": 0.16, "HSE06": 1.11, "DD-PBE0": 1.87, "HISS": 1.57, "HSE06, relaxed": 1.16}, "most": {"r²SCAN": 0.69, "HSE06": 1.66, "DD-PBE0": 2.4, "HISS": 2.2, "HSE06, relaxed": 1.69}}, "the level (0/−1) over the valence edge, in eV": {"sites": 16, "mean": {"HSE06, relaxed": 1.79}, "standard_deviation": {"HSE06, relaxed": 0.28}, "least": {"HSE06, relaxed": 1.16}, "most": {"HSE06, relaxed": 2.22}}, "the formation energy at charge 0, in eV": {"sites": 16, "mean": {"r²SCAN": 0.76, "HSE06": 0.93, "DD-PBE0": 0.92, "HISS": 0.87, "HSE06, relaxed": 0.92}, "standard_deviation": {"r²SCAN": 0.17, "HSE06": 0.19, "DD-PBE0": 0.21, "HISS": 0.24, "HSE06, relaxed": 0.19}, "least": {"r²SCAN": 0.53, "HSE06": 0.68, "DD-PBE0": 0.64, "HISS": 0.53, "HSE06, relaxed": 0.66}, "most": {"r²SCAN": 1.18, "HSE06": 1.32, "DD-PBE0": 1.32, "HISS": 1.31, "HSE06, relaxed": 1.3}}, "the formation energy at charge −1, in eV": {"sites": 15, "mean": {"HSE06, relaxed": 0.11}, "standard_deviation": {"HSE06, relaxed": 0.36}, "least": {"HSE06, relaxed": -0.63}, "most": {"HSE06, relaxed": 0.51}}, "the formation energy at charge −2, in eV": {"sites": 12, "mean": {"r²SCAN": -1.1, "HSE06": -1.26, "DD-PBE0": -2.3, "HISS": -2.04, "HSE06, relaxed": -1.35}, "standard_deviation": {"r²SCAN": 0.42, "HSE06": 0.45, "DD-PBE0": 0.46, "HISS": 0.5, "HSE06, relaxed": 0.45}, "least": {"r²SCAN": -1.83, "HSE06": -1.99, "DD-PBE0": -3.07, "HISS": -2.88, "HSE06, relaxed": -2.1}, "most": {"r²SCAN": -0.38, "HSE06": -0.5, "DD-PBE0": -1.54, "HISS": -1.28, "HSE06, relaxed": -0.59}}, "the level (−1/−2) from the conduction edge, in eV": {"sites": 12, "mean": {"HSE06, relaxed": -1.58}, "standard_deviation": {"HSE06, relaxed": 0.28}, "least": {"HSE06, relaxed": -2.01}, "most": {"HSE06, relaxed": -1.06}}, "the level (−1/−2) over the valence edge, in eV": {"sites": 12, "mean": {"HSE06, relaxed": 1.02}, "standard_deviation": {"HSE06, relaxed": 0.29}, "least": {"HSE06, relaxed": 0.53}, "most": {"HSE06, relaxed": 1.42}}, "the correlation energy U, which is the second electron's level less the first's, in eV": {"sites": 13, "mean": {"HSE06, relaxed": -0.91}, "standard_deviation": {"HSE06, relaxed": 0.36}, "least": {"HSE06, relaxed": -1.69}, "most": {"HSE06, relaxed": -0.52}}}